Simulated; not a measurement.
{"formula": "Mg4ZnSn", "space_group": "R-3m", "property": "relaxed structure and formation energy", "method": {"name": "r²SCAN", "program": "dft", "known_error": "On alloys and other crystals with few anions or none in our tests, it missed measured formation enthalpies by 0.05 eV per atom and volumes by 1.5% on average. Its competing phases and elements may have used any of our builds. Put on one zero, their energies agreed within 0.13 meV per atom in nine of ten, but about one magnetic run in fifty ended in another state."}, "notes": ["A learned potential took the relaxation's first steps, and DFT finished it. No distortion of lower symmetry was looked for, except any that an order of spins or orbitals brings, so the crystal may be unstable against one.", "The values with spin–orbit coupling rest on a further run, with no atom moved. All the others leave it out.", "The hull is built from a list of measured and predicted phases of these elements, in the same method. Most of those were relaxed by a learned potential and then loosely by DFT, which in a few left the potential's cell as it was.", "The states at the Fermi level are averaged over about 0.1 eV.", "A label such as Mg1 counts that element's sites, in the structure's order.", "The formation energy is relative to hcp Mg, hcp Zn and grey Sn.", "Our list of phases has no other structure of this formula, so none was compared.", "r²SCAN puts grey tin, the reference for Sn, about 0.1 eV per atom too far below white tin, the metal (against the real difference in Mehl et al., arXiv:2010.07168). So a metal's formation energy can be about 0.1 eV too high for each Sn atom, as our fit to measured intermetallics also finds, with a wide scatter. That changes its energy above the hull only where elemental Sn is a competing phase."], "values": {"formation_energy_eV_per_atom": -0.076, "energy_above_hull_meV_per_atom": 95, "cohesive_energy_eV_per_atom": 2.01, "band_gap_eV": 0.0, "states_at_fermi_level_per_eV_per_atom": 0.37, "unenhanced_sommerfeld_coefficient_mJ_per_K2_per_mol_of_atoms": 0.88, "density_g_per_cm3": 3.24, "volume_Å3_per_atom": 24.02, "magnetic_order": "none", "formation_energy_with_spin_orbit_eV_per_atom": -0.078, "band_gap_with_spin_orbit_eV": 0.0, "states_at_fermi_level_with_spin_orbit_per_eV_per_atom": 0.38, "dimensions_of_bonding": 3, "is_polar": false, "nearest_neighbours_Å": {"Mg–Zn": 2.76, "Mg–Sn": 2.9}, "neighbours": {"Mg1": "1 Zn at 2.76 Å, 3 Sn at 2.90 Å and 6 Mg (3 at 3.29 and 3 at 3.44 Å)", "Mg2": "3 Zn at 2.83 Å, 1 Sn at 2.97 Å and 6 Mg (3 at 3.20 and 3 at 3.29 Å)", "Zn": "8 Mg (2 at 2.76 and 6 at 2.83 Å) [cube]", "Sn": "8 Mg (6 at 2.90 and 2 at 2.97 Å) [cube]"}, "lowest_mixture_of_other_formulas": [{"formula": "Mg2Sn", "space_group": "Fm-3m", "share_of_atoms": 0.5, "formation_energy_eV_per_atom": -0.26, "structure_is_from": "the Materials Project"}, {"formula": "MgZn2", "space_group": "P6_3/mmc", "share_of_atoms": 0.25, "formation_energy_eV_per_atom": -0.165, "structure_is_from": "the Materials Project"}, {"formula": "Mg", "share_of_atoms": 0.25}], "energy_above_that_mixture_meV_per_atom": 95}, "structure": {"cell": {"a": 4.662, "c": 22.971}, "sites": [["Mg", "6c", 0, 0, 0.1201], ["Mg", "6c", 0, 0, 0.3709], ["Zn", "3a", 0, 0, 0], ["Sn", "3b", 0, 0, 0.5]], "relaxed_in": "r²SCAN", "before_relaxation": {"source": "a calculated one from the Alexandria database", "space_group": "R-3m", "cell": {"a": 4.685, "c": 23.189}, "sites": [["Mg", "6c", 0, 0, 0.1197], ["Mg", "6c", 0, 0, 0.3709], ["Zn", "3a", 0, 0, 0], ["Sn", "3b", 0, 0, 0.5]]}}, "notes_on_the_results": {"notes": ["No moments survive from a start with parallel spins."]}, "run_times": {"relaxation_and_ground_state": ["The learned potential PET-MAD, first guess at the structure, which DFT may not use (6 atoms): 16 s on 4 vCPUs (AMD EPYC).", "r²SCAN single point, 4 runs (6 atoms): from 5 s (256 k-points, light settings) to 10 s (784 k-points) on 4 vCPUs (AMD EPYC), summing to 32 s.", "r²SCAN relaxation (6 atoms, 256 k-points, 4 steps): 10 s on 4 vCPUs (AMD EPYC).", "r²SCAN single point with band energies (6 atoms, 338 k-points, bands at 154 k-points): 10 s on 4 vCPUs (AMD EPYC).", "r²SCAN single point with density of states (6 atoms, 196 k-points, 1,568-point k-mesh for the density of states): 7 s on 4 vCPUs (AMD EPYC).", "r²SCAN+SOC single point with density of states (6 atoms, 196 k-points, 1,568-point k-mesh for the density of states): 11 s on 16 vCPUs (AMD EPYC).", "Together these used 7.9 vCPU-minutes."]}}